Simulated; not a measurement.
{"material": "amorphous In₂Ti₂O₇ on 4H-SiC", "family": "amorphous insulators on GaN and silicon carbide", "design": {"channel": "4H-SiC", "host": "Ti", "guest": "In", "share": 0.5, "nitrogen": 0}, "what": "one periodic stack of amorphous In₂Ti₂O₇ and 4H-SiC(0001), with two interfaces", "formula": "In18Ti18C120H24O75Si120", "method": "Quenched from the melt with the learned potential PET-MAD, and partly relaxed in r²SCAN with the channel's inner planes held. The barriers use this stack's line-up, HSE06 edges for the channel, and dielectric-dependent PBE0 edges for the vibrating glass. The channel is two mirrored halves, whose backs are capped with hydrogen and face each other across a gap.", "check_against_measurements": {"summary": "Barriers for holes were compared with 18 photoemission values from three groups, mostly of simple oxides on GaN. A change of insulator within one group's values was 0.63 eV off, against 1.03 eV for predicting no change, but among the metal oxides alone it was hardly better than predicting no change. Barriers for electrons failed the same check (1.6 eV off, no better than no change), and oxynitrides, the interface's own dipole and the other properties are unchecked.", "properties": {"barrier for holes": {"bar": "missed, with an error in a change of 0.63 eV, where 0.5 was allowed and predicting no change gives 1.03", "least_change_taken_as_resolved": "0.65 eV"}}, "failed": {"barrier for electrons": "an error in a change of 1.63 eV, against a bar of 0.50 and 1.60 for predicting no change"}}, "known_limit": "Against 12 measured cases on GaN and SiC, ten of this method's conduction edges were within about 0.8 eV, as often high as low. MgO's was about 3 eV too low, and that of an oxide of Al and Ti 1.5 eV too high. So a change in the barrier for electrons between insulators was no better than predicting none.", "caveats": ["By our own rule, a cell is partly crystallised if its cations' strongest Bragg peak is over half a perfect crystal's. Glassy ones have 0.15 to 0.4 of it, and some lie between.", "The hybrid's gaps of these glasses can miss those of real films by about 2 eV either way. Silica's is 9.9 eV against a measured 8.9 (Afanas'ev and Stesmans, 2000), and MgO's barriers on GaN are 2.3 eV for holes and 0.1 for electrons, against a measured 1.2 and 2.8 (Supardan and colleagues, 2019)."], "quench_ps": 13.8, "partly_crystallised": false, "strongest_bragg_peak_of_the_cations": 0.358, "barriers_ev": {"electrons": -0.088, "holes": 1.354}, "r2scan_gap_at_one_k_point_ev": 0.048, "largest_force_left_ev_angstrom": 0.201, "structure_from_learned_potential": {"lattice_angstrom": [[9.228, 5.328, 0.0], [-9.228, 5.328, 0.0], [0.0, 0.0, 44.783]], "sites_fractional": [["Si", 0.0002, 0.5011, 0.6126], ["Si", 0.1709, 0.8339, 0.6131], ["Si", 0.0015, 0.003, 0.6104], ["Si", 0.1651, 0.3343, 0.613], ["Si", 0.3318, 0.6663, 0.6139], ["Si", 0.3354, 0.17, 0.6135], ["Si", 0.5003, 0.5023, 0.6129], ["Si", 0.6683, 0.8355, 0.6118], ["Si", 0.4993, 0.9994, 0.6123], ["Si", 0.6645, 0.3351, 0.6132], ["Si", 0.834, 0.6707, 0.6127], ["Si", 0.8325, 0.1667, 0.6122], ["C", 0.1675, 0.6668, 0.598], ["C", 0.3347, 0.0021, 0.5982], ["C", 0.1685, 0.1688, 0.598], ["C", 0.3327, 0.5016, 0.5983], ["C", 0.4994, 0.8326, 0.5983], ["C", 0.5007, 0.3356, 0.598], ["C", 0.6677, 0.669, 0.5978], ["C", 0.8335, 0.0017, 0.5969], ["C", 0.6655, 0.1677, 0.5982], ["C", 0.8321, 0.5021, 0.5987], ["C", 0.0031, 0.8346, 0.5981], ["C", 0.9981, 0.3329, 0.5978], ["Si", 0.167, 0.6665, 0.5563], ["Si", 0.3336, 0.0005, 0.5563], ["Si", 0.1674, 0.1675, 0.5562], ["Si", 0.333, 0.5005, 0.5565], ["Si", 0.4995, 0.8327, 0.5562], ["Si", 0.5001, 0.3336, 0.5563], ["Si", 0.6667, 0.6668, 0.5561], ["Si", 0.8332, 0.0005, 0.5555], ["Si", 0.6662, 0.167, 0.5562], ["Si", 0.8327, 0.5003, 0.5565], ["Si", 0.0008, 0.8331, 0.5561], ["Si", 0.9997, 0.3332, 0.5562], ["C", 0.1667, 0.5, 0.5418], ["C", 0.3333, 0.8333, 0.5418], ["C", 0.1667, 1.0, 0.5418], ["C", 0.3333, 0.3333, 0.5418], ["C", 0.5, 0.6667, 0.5418], ["C", 0.5, 0.1667, 0.5418], ["C", 0.6667, 0.5, 0.5418], ["C", 0.8333, 0.8333, 0.5418], ["C", 0.6667, 1.0, 0.5418], ["C", 0.8333, 0.3333, 0.5418], ["C", 0.0, 0.6667, 0.5418], ["C", 0.0, 0.1667, 0.5418], ["Si", 0.1667, 0.5, 0.4995], ["Si", 0.3333, 0.8333, 0.4995], ["Si", 0.1667, 1.0, 0.4995], ["Si", 0.3333, 0.3333, 0.4995], ["Si", 0.5, 0.6667, 0.4995], ["Si", 0.5, 0.1667, 0.4995], ["Si", 0.6667, 0.5, 0.4995], ["Si", 0.8333, 0.8333, 0.4995], ["Si", 0.6667, 1.0, 0.4995], ["Si", 0.8333, 0.3333, 0.4995], ["Si", 0.0, 0.6667, 0.4995], ["Si", 0.0, 0.1667, 0.4995], ["C", 0.1667, 0.6667, 0.4854], ["C", 0.3333, 0.0, 0.4854], ["C", 0.1667, 0.1667, 0.4854], ["C", 0.3333, 0.5, 0.4854], ["C", 0.5, 0.8333, 0.4854], ["C", 0.5, 0.3333, 0.4854], ["C", 0.6667, 0.6667, 0.4854], ["C", 0.8333, 0.0, 0.4854], ["C", 0.6667, 0.1667, 0.4854], ["C", 0.8333, 0.5, 0.4854], ["C", 0.0, 0.8333, 0.4854], ["C", 0.0, 0.3333, 0.4854], ["Si", 0.1667, 0.6667, 0.4433], ["Si", 0.3333, 0.0, 0.4433], ["Si", 0.1667, 0.1667, 0.4433], ["Si", 0.3333, 0.5, 0.4433], ["Si", 0.5, 0.8333, 0.4433], ["Si", 0.5, 0.3333, 0.4433], ["Si", 0.6667, 0.6667, 0.4433], ["Si", 0.8333, 0.0, 0.4433], ["Si", 0.6667, 0.1667, 0.4433], ["Si", 0.8333, 0.5, 0.4433], ["Si", 0.0, 0.8333, 0.4433], ["Si", 0.0, 0.3333, 0.4433], ["C", 1.0, 0.5, 0.4293], ["C", 0.1667, 0.8333, 0.4293], ["C", 0.0, 0.0, 0.4293], ["C", 0.1667, 0.3333, 0.4293], ["C", 0.3333, 0.6667, 0.4293], ["C", 0.3333, 0.1667, 0.4293], ["C", 0.5, 0.5, 0.4293], ["C", 0.6667, 0.8333, 0.4293], ["C", 0.5, 1.0, 0.4293], ["C", 0.6667, 0.3333, 0.4293], ["C", 0.8333, 0.6667, 0.4293], ["C", 0.8333, 0.1667, 0.4293], ["Si", 1.0, 0.5, 0.387], ["Si", 0.1667, 0.8333, 0.387], ["Si", 0.0, 0.0, 0.387], ["Si", 0.1667, 0.3333, 0.387], ["Si", 0.3333, 0.6667, 0.387], ["Si", 0.3333, 0.1667, 0.387], ["Si", 0.5, 0.5, 0.387], ["Si", 0.6667, 0.8333, 0.387], ["Si", 0.5, 1.0, 0.387], ["Si", 0.6667, 0.3333, 0.387], ["Si", 0.8333, 0.6667, 0.387], ["Si", 0.8333, 0.1667, 0.387], ["C", 0.1667, 0.6667, 0.373], ["C", 0.3333, 0.0, 0.373], ["C", 0.1667, 0.1667, 0.373], ["C", 0.3333, 0.5, 0.373], ["C", 0.5, 0.8333, 0.373], ["C", 0.5, 0.3333, 0.373], ["C", 0.6667, 0.6667, 0.373], ["C", 0.8333, 0.0, 0.373], ["C", 0.6667, 0.1667, 0.373], ["C", 0.8333, 0.5, 0.373], ["C", 0.0, 0.8333, 0.373], ["C", 0.0, 0.3333, 0.373], ["H", 0.1667, 0.6667, 0.3491], ["H", 0.3333, 0.0, 0.3491], ["H", 0.1667, 0.1667, 0.3491], ["H", 0.3333, 0.5, 0.3491], ["H", 0.5, 0.8333, 0.3491], ["H", 0.5, 0.3333, 0.3491], ["H", 0.6667, 0.6667, 0.3491], ["H", 0.8333, 0.0, 0.3491], ["H", 0.6667, 0.1667, 0.3491], ["H", 0.8333, 0.5, 0.3491], ["H", 0.0, 0.8333, 0.3491], ["H", 0.0, 0.3333, 0.3491], ["Si", 0.9974, 0.5017, 0.9991], ["Si", 0.1689, 0.8397, 0.9984], ["Si", 0.0026, 0.0032, 0.9984], ["Si", 0.1652, 0.335, 0.9991], ["Si", 0.3297, 0.6647, 0.9989], ["Si", 0.3358, 0.1715, 0.0013], ["Si", 0.4991, 0.502, 0.9998], ["Si", 0.6656, 0.833, 0.9988], ["Si", 0.5028, 0.001, 0.9989], ["Si", 0.6692, 0.3368, 0.0003], ["Si", 0.8361, 0.6699, 0.9997], ["Si", 0.8312, 0.1669, 0.0003], ["C", 0.1646, 0.6692, 0.0127], ["C", 0.3358, 0.0018, 0.0135], ["C", 0.1662, 0.1695, 0.014], ["C", 0.3315, 0.5002, 0.0138], ["C", 0.4981, 0.8317, 0.0132], ["C", 0.5032, 0.3371, 0.0143], ["C", 0.6685, 0.669, 0.0135], ["C", 0.8337, 0.001, 0.013], ["C", 0.6668, 0.1686, 0.014], ["C", 0.8345, 0.503, 0.0143], ["C", 0.0019, 0.8369, 0.0133], ["C", 0.9981, 0.335, 0.0135], ["Si", 0.1661, 0.6672, 0.0555], ["Si", 0.3337, 0.9998, 0.0558], ["Si", 0.1662, 0.1672, 0.056], ["Si", 0.3329, 0.4999, 0.0559], ["Si", 0.4994, 0.8326, 0.0556], ["Si", 0.5008, 0.3342, 0.0562], ["Si", 0.6671, 0.6673, 0.0558], ["Si", 0.8335, 0.0, 0.0557], ["Si", 0.6665, 0.1669, 0.0562], ["Si", 0.8337, 0.5006, 0.0562], ["Si", 0.0004, 0.8341, 0.0557], ["Si", 0.9997, 0.3337, 0.0559], ["C", 0.1667, 0.5, 0.0702], ["C", 0.3333, 0.8333, 0.0702], ["C", 0.1667, 1.0, 0.0702], ["C", 0.3333, 0.3333, 0.0702], ["C", 0.5, 0.6667, 0.0702], ["C", 0.5, 0.1667, 0.0702], ["C", 0.6667, 0.5, 0.0702], ["C", 0.8333, 0.8333, 0.0702], ["C", 0.6667, 1.0, 0.0702], ["C", 0.8333, 0.3333, 0.0702], ["C", 0.0, 0.6667, 0.0702], ["C", 0.0, 0.1667, 0.0702], ["Si", 0.1667, 0.5, 0.1124], ["Si", 0.3333, 0.8333, 0.1124], ["Si", 0.1667, 1.0, 0.1124], ["Si", 0.3333, 0.3333, 0.1124], ["Si", 0.5, 0.6667, 0.1124], ["Si", 0.5, 0.1667, 0.1124], ["Si", 0.6667, 0.5, 0.1124], ["Si", 0.8333, 0.8333, 0.1124], ["Si", 0.6667, 1.0, 0.1124], ["Si", 0.8333, 0.3333, 0.1124], ["Si", 0.0, 0.6667, 0.1124], ["Si", 0.0, 0.1667, 0.1124], ["C", 0.1667, 0.6667, 0.1265], ["C", 0.3333, 0.0, 0.1265], ["C", 0.1667, 0.1667, 0.1265], ["C", 0.3333, 0.5, 0.1265], ["C", 0.5, 0.8333, 0.1265], ["C", 0.5, 0.3333, 0.1265], ["C", 0.6667, 0.6667, 0.1265], ["C", 0.8333, 0.0, 0.1265], ["C", 0.6667, 0.1667, 0.1265], ["C", 0.8333, 0.5, 0.1265], ["C", 0.0, 0.8333, 0.1265], ["C", 0.0, 0.3333, 0.1265], ["Si", 0.1667, 0.6667, 0.1687], ["Si", 0.3333, 0.0, 0.1687], ["Si", 0.1667, 0.1667, 0.1687], ["Si", 0.3333, 0.5, 0.1687], ["Si", 0.5, 0.8333, 0.1687], ["Si", 0.5, 0.3333, 0.1687], ["Si", 0.6667, 0.6667, 0.1687], ["Si", 0.8333, 0.0, 0.1687], ["Si", 0.6667, 0.1667, 0.1687], ["Si", 0.8333, 0.5, 0.1687], ["Si", 0.0, 0.8333, 0.1687], ["Si", 0.0, 0.3333, 0.1687], ["C", 1.0, 0.5, 0.1826], ["C", 0.1667, 0.8333, 0.1826], ["C", 0.0, 0.0, 0.1826], ["C", 0.1667, 0.3333, 0.1826], ["C", 0.3333, 0.6667, 0.1826], ["C", 0.3333, 0.1667, 0.1826], ["C", 0.5, 0.5, 0.1826], ["C", 0.6667, 0.8333, 0.1826], ["C", 0.5, 1.0, 0.1826], ["C", 0.6667, 0.3333, 0.1826], ["C", 0.8333, 0.6667, 0.1826], ["C", 0.8333, 0.1667, 0.1826], ["Si", 1.0, 0.5, 0.2249], ["Si", 0.1667, 0.8333, 0.2249], ["Si", 0.0, 0.0, 0.2249], ["Si", 0.1667, 0.3333, 0.2249], ["Si", 0.3333, 0.6667, 0.2249], ["Si", 0.3333, 0.1667, 0.2249], ["Si", 0.5, 0.5, 0.2249], ["Si", 0.6667, 0.8333, 0.2249], ["Si", 0.5, 1.0, 0.2249], ["Si", 0.6667, 0.3333, 0.2249], ["Si", 0.8333, 0.6667, 0.2249], ["Si", 0.8333, 0.1667, 0.2249], ["C", 0.1667, 0.6667, 0.239], ["C", 0.3333, 0.0, 0.239], ["C", 0.1667, 0.1667, 0.239], ["C", 0.3333, 0.5, 0.239], ["C", 0.5, 0.8333, 0.239], ["C", 0.5, 0.3333, 0.239], ["C", 0.6667, 0.6667, 0.239], ["C", 0.8333, 0.0, 0.239], ["C", 0.6667, 0.1667, 0.239], ["C", 0.8333, 0.5, 0.239], ["C", 0.0, 0.8333, 0.239], ["C", 0.0, 0.3333, 0.239], ["H", 0.1667, 0.6667, 0.2629], ["H", 0.3333, 0.0, 0.2629], ["H", 0.1667, 0.1667, 0.2629], ["H", 0.3333, 0.5, 0.2629], ["H", 0.5, 0.8333, 0.2629], ["H", 0.5, 0.3333, 0.2629], ["H", 0.6667, 0.6667, 0.2629], ["H", 0.8333, 0.0, 0.2629], ["H", 0.6667, 0.1667, 0.2629], ["H", 0.8333, 0.5, 0.2629], ["H", 0.0, 0.8333, 0.2629], ["H", 0.0, 0.3333, 0.2629], ["O", 0.1299, 0.6185, 0.9086], ["O", 0.3529, 0.2597, 0.86], ["O", 0.1497, 0.3383, 0.9625], ["O", 0.1593, 0.0808, 0.7346], ["Ti", 0.8311, 0.3169, 0.9376], ["O", 0.6881, 0.3481, 0.9634], ["In", 0.3211, 0.8526, 0.8913], ["Ti", 0.9797, 0.3698, 0.7439], ["O", 0.3313, 0.6698, 0.6507], ["O", 0.9886, 0.8975, 0.7006], ["O", 0.8198, 0.9831, 0.8172], ["In", 0.8452, 0.3476, 0.6749], ["O", 0.9378, 0.4465, 0.7138], ["O", 0.8184, 0.1586, 0.6486], ["O", 0.0146, 0.5652, 0.8294], ["Ti", 0.9356, 0.9051, 0.8267], ["In", 0.0732, 0.4803, 0.8677], ["O", 0.6799, 0.683, 0.7406], ["O", 0.3071, 0.3233, 0.7695], ["Ti", 0.3361, 0.6778, 0.7715], ["O", 0.4021, 0.0867, 0.915], ["In", 0.178, 0.3414, 0.8042], ["O", 0.8813, 0.2848, 0.854], ["O", 0.1428, 0.8808, 0.9028], ["O", 0.669, 0.1742, 0.8041], ["O", 0.6599, 0.1563, 0.6936], ["In", 0.6492, 0.5027, 0.9383], ["O", 0.997, 0.3419, 0.9165], ["O", 0.1603, 0.3352, 0.6485], ["O", 0.5177, 0.3154, 0.7223], ["In", 0.1849, 0.0495, 0.869], ["O", 0.306, 0.6439, 0.9627], ["O", 0.4198, 0.1414, 0.7843], ["O", 0.496, 0.5038, 0.964], ["Ti", 0.8132, 0.653, 0.7618], ["O", 0.1848, 0.7333, 0.708], ["O", 0.5759, 0.8921, 0.7644], ["O", 0.4258, 0.6458, 0.739], ["O", 0.8043, 0.7349, 0.8478], ["In", 0.4818, 0.1947, 0.6823], ["O", 0.1899, 0.8312, 0.6487], ["O", 0.17, 0.8553, 0.9614], ["O", 0.3364, 0.1747, 0.9655], ["O", 0.9801, 0.0238, 0.8616], ["O", 0.6813, 0.4179, 0.8502], ["In", 0.3286, 0.4855, 0.6739], ["In", 0.393, 0.4234, 0.7293], ["O", 0.532, 0.4348, 0.8984], ["In", 0.1065, 0.7519, 0.8035], ["O", 0.289, 0.6903, 0.8594], ["In", 0.6107, 0.2644, 0.7588], ["Ti", 0.6968, 0.5777, 0.8689], ["O", 0.8213, 0.1647, 0.9627], ["O", 0.3227, 0.9903, 0.6995], ["O", 0.5063, 0.8535, 0.6987], ["Ti", 0.237, 0.1127, 0.7734], ["Ti", 0.1333, 0.8675, 0.7249], ["O", 0.1863, 0.9012, 0.7647], ["In", 0.8023, 0.064, 0.8607], ["In", 0.5323, 0.2413, 0.8813], ["O", 0.1769, 0.147, 0.9119], ["Ti", 0.6528, 0.9984, 0.6765], ["O", 0.8106, 0.609, 0.9041], ["In", 0.4646, 0.0176, 0.8168], ["In", 0.7879, 0.0873, 0.782], ["O", 0.116, 0.9029, 0.8338], ["Ti", 0.36, 0.4223, 0.8758], ["Ti", 0.2445, 0.047, 0.9353], ["O", 0.9884, 0.9971, 0.6467], ["O", 0.9584, 0.7011, 0.7373], ["O", 0.3405, 0.1754, 0.6492], ["O", 0.5026, 0.5095, 0.6484], ["O", 0.9125, 0.7705, 0.793], ["O", 0.7149, 0.284, 0.9083], ["O", 0.8354, 0.6963, 0.6489], ["O", 0.9882, 0.4959, 0.9614], ["O", 0.5103, 0.595, 0.8582], ["Ti", 0.6124, 0.8143, 0.7332], ["O", 0.9793, 0.3045, 0.7887], ["O", 0.5222, 0.0016, 0.9629], ["Ti", 0.626, 0.9498, 0.9362], ["O", 0.6635, 0.8384, 0.9622], ["O", 0.4991, 0.9877, 0.6488], ["O", 0.8393, 0.6648, 0.9629], ["O", 0.1169, 0.1086, 0.8018], ["Ti", 0.1844, 0.5046, 0.9356], ["Ti", 0.3099, 0.8294, 0.6796], ["O", 0.7539, 0.4674, 0.7781], ["O", 0.686, 0.8535, 0.6481], ["O", 0.4031, 0.035, 0.8595], ["O", 0.4935, 0.8485, 0.9101], ["O", 0.8607, 0.9771, 0.7537], ["O", 0.0137, 0.008, 0.962], ["O", 0.3304, 0.8082, 0.8012], ["O", 0.998, 0.5014, 0.6481], ["O", 0.2061, 0.3977, 0.85], ["O", 0.782, 0.9512, 0.6991], ["In", 0.9993, 0.1479, 0.9311], ["O", 0.2882, 0.4766, 0.9081], ["Ti", 0.4392, 0.7091, 0.8382], ["Ti", 0.9754, 0.0556, 0.7234], ["Ti", 0.8594, 0.8554, 0.6699], ["O", 0.5688, 0.8997, 0.8419], ["O", 0.1529, 0.5562, 0.7625], ["O", 0.6633, 0.3326, 0.6498], ["O", 0.3705, 0.5866, 0.8028], ["In", 0.821, 0.383, 0.8189], ["In", 0.0045, 0.7027, 0.93], ["O", 0.0317, 0.2502, 0.724], ["O", 0.7898, 0.0415, 0.9088], ["O", 0.7795, 0.2265, 0.7488]]}, "structure_after_r2scan": {"lattice_angstrom": [[9.228, 5.328, 0.0], [-9.228, 5.328, 0.0], [0.0, 0.0, 44.783]], "sites_fractional": [["Si", 0.0011, 0.5002, 0.6134], ["Si", 0.1717, 0.8331, 0.6135], ["Si", 0.0017, 0.0011, 0.611], ["Si", 0.1664, 0.3342, 0.6134], ["Si", 0.3336, 0.6655, 0.6146], ["Si", 0.3359, 0.1691, 0.6139], ["Si", 0.5026, 0.5022, 0.613], ["Si", 0.669, 0.8344, 0.612], ["Si", 0.5003, 0.9981, 0.6129], ["Si", 0.666, 0.3333, 0.6138], ["Si", 0.8347, 0.669, 0.6126], ["Si", 0.833, 0.1646, 0.6129], ["C", 0.167, 0.6641, 0.5983], ["C", 0.3344, 0.9998, 0.5985], ["C", 0.1676, 0.1667, 0.5983], ["C", 0.3321, 0.4994, 0.5983], ["C", 0.499, 0.8306, 0.5987], ["C", 0.5002, 0.3331, 0.5982], ["C", 0.6673, 0.667, 0.5977], ["C", 0.8335, 0.9997, 0.5972], ["C", 0.6651, 0.1652, 0.5985], ["C", 0.8314, 0.4996, 0.5988], ["C", 0.0031, 0.8325, 0.5983], ["C", 0.9973, 0.3307, 0.5981], ["Si", 0.1674, 0.6666, 0.5564], ["Si", 0.3341, 0.0007, 0.5564], ["Si", 0.1676, 0.1675, 0.5562], ["Si", 0.3336, 0.5007, 0.5564], ["Si", 0.4999, 0.8329, 0.5564], ["Si", 0.5007, 0.3338, 0.5564], ["Si", 0.6672, 0.6671, 0.556], ["Si", 0.8337, 0.0007, 0.5557], ["Si", 0.6666, 0.1669, 0.5564], ["Si", 0.8334, 0.5002, 0.5565], ["Si", 0.0013, 0.8334, 0.5562], ["Si", 0.0001, 0.3333, 0.5563], ["C", 0.1667, 0.5, 0.5418], ["C", 0.3333, 0.8333, 0.5418], ["C", 0.1667, 1.0, 0.5418], ["C", 0.3333, 0.3333, 0.5418], ["C", 0.5, 0.6667, 0.5418], ["C", 0.5, 0.1667, 0.5418], ["C", 0.6667, 0.5, 0.5418], ["C", 0.8333, 0.8333, 0.5418], ["C", 0.6667, 1.0, 0.5418], ["C", 0.8333, 0.3333, 0.5418], ["C", 0.0, 0.6667, 0.5418], ["C", 0.0, 0.1667, 0.5418], ["Si", 0.1667, 0.5, 0.4995], ["Si", 0.3333, 0.8333, 0.4995], ["Si", 0.1667, 1.0, 0.4995], ["Si", 0.3333, 0.3333, 0.4995], ["Si", 0.5, 0.6667, 0.4995], ["Si", 0.5, 0.1667, 0.4995], ["Si", 0.6667, 0.5, 0.4995], ["Si", 0.8333, 0.8333, 0.4995], ["Si", 0.6667, 1.0, 0.4995], ["Si", 0.8333, 0.3333, 0.4995], ["Si", 0.0, 0.6667, 0.4995], ["Si", 0.0, 0.1667, 0.4995], ["C", 0.1667, 0.6667, 0.4854], ["C", 0.3333, 0.0, 0.4854], ["C", 0.1667, 0.1667, 0.4854], ["C", 0.3333, 0.5, 0.4854], ["C", 0.5, 0.8333, 0.4854], ["C", 0.5, 0.3333, 0.4854], ["C", 0.6667, 0.6667, 0.4854], ["C", 0.8333, 0.0, 0.4854], ["C", 0.6667, 0.1667, 0.4854], ["C", 0.8333, 0.5, 0.4854], ["C", 0.0, 0.8333, 0.4854], ["C", 0.0, 0.3333, 0.4854], ["Si", 0.1667, 0.6667, 0.4433], ["Si", 0.3333, 0.0, 0.4433], ["Si", 0.1667, 0.1667, 0.4433], ["Si", 0.3333, 0.5, 0.4433], ["Si", 0.5, 0.8333, 0.4433], ["Si", 0.5, 0.3333, 0.4433], ["Si", 0.6667, 0.6667, 0.4433], ["Si", 0.8333, 0.0, 0.4433], ["Si", 0.6667, 0.1667, 0.4433], ["Si", 0.8333, 0.5, 0.4433], ["Si", 0.0, 0.8333, 0.4433], ["Si", 0.0, 0.3333, 0.4433], ["C", 1.0, 0.5, 0.4293], ["C", 0.1667, 0.8333, 0.4293], ["C", 0.0, 0.0, 0.4293], ["C", 0.1667, 0.3333, 0.4293], ["C", 0.3333, 0.6667, 0.4293], ["C", 0.3333, 0.1667, 0.4293], ["C", 0.5, 0.5, 0.4293], ["C", 0.6667, 0.8333, 0.4293], ["C", 0.5, 1.0, 0.4293], ["C", 0.6667, 0.3333, 0.4293], ["C", 0.8333, 0.6667, 0.4293], ["C", 0.8333, 0.1667, 0.4293], ["Si", 1.0, 0.5, 0.387], ["Si", 0.1667, 0.8333, 0.387], ["Si", 0.0, 0.0, 0.387], ["Si", 0.1667, 0.3333, 0.387], ["Si", 0.3333, 0.6667, 0.387], ["Si", 0.3333, 0.1667, 0.387], ["Si", 0.5, 0.5, 0.387], ["Si", 0.6667, 0.8333, 0.387], ["Si", 0.5, 1.0, 0.387], ["Si", 0.6667, 0.3333, 0.387], ["Si", 0.8333, 0.6667, 0.387], ["Si", 0.8333, 0.1667, 0.387], ["C", 0.1667, 0.6667, 0.373], ["C", 0.3333, 0.0, 0.373], ["C", 0.1667, 0.1667, 0.373], ["C", 0.3333, 0.5, 0.373], ["C", 0.5, 0.8333, 0.373], ["C", 0.5, 0.3333, 0.373], ["C", 0.6667, 0.6667, 0.373], ["C", 0.8333, 0.0, 0.373], ["C", 0.6667, 0.1667, 0.373], ["C", 0.8333, 0.5, 0.373], ["C", 0.0, 0.8333, 0.373], ["C", 0.0, 0.3333, 0.373], ["H", 0.1667, 0.6667, 0.3491], ["H", 0.3333, 0.0, 0.3491], ["H", 0.1667, 0.1667, 0.3491], ["H", 0.3333, 0.5, 0.3491], ["H", 0.5, 0.8333, 0.3491], ["H", 0.5, 0.3333, 0.3491], ["H", 0.6667, 0.6667, 0.3491], ["H", 0.8333, 0.0, 0.3491], ["H", 0.6667, 0.1667, 0.3491], ["H", 0.8333, 0.5, 0.3491], ["H", 0.0, 0.8333, 0.3491], ["H", 0.0, 0.3333, 0.3491], ["Si", 0.997, 0.5009, 0.9994], ["Si", 0.1676, 0.8378, 0.9987], ["Si", 0.0023, 0.0022, 0.9982], ["Si", 0.164, 0.3332, 0.9994], ["Si", 0.3289, 0.6636, 0.9992], ["Si", 0.3349, 0.1691, 0.0006], ["Si", 0.4969, 0.5011, 0.0002], ["Si", 0.6646, 0.8331, 0.9985], ["Si", 0.5022, 0.9999, 0.999], ["Si", 0.6688, 0.3348, 0.0006], ["Si", 0.8343, 0.669, 0.9997], ["Si", 0.8312, 0.1664, 0.0004], ["C", 0.164, 0.6681, 0.013], ["C", 0.3349, 0.0004, 0.0135], ["C", 0.1661, 0.1679, 0.0138], ["C", 0.3297, 0.4987, 0.0142], ["C", 0.4971, 0.8305, 0.0134], ["C", 0.5016, 0.3351, 0.0141], ["C", 0.6666, 0.6682, 0.0135], ["C", 0.8332, 1.0, 0.0128], ["C", 0.6662, 0.1671, 0.0142], ["C", 0.8333, 0.5019, 0.0144], ["C", 0.0002, 0.8354, 0.0134], ["C", 0.9974, 0.3339, 0.0137], ["Si", 0.1662, 0.6673, 0.0556], ["Si", 0.3339, 0.9998, 0.0557], ["Si", 0.1665, 0.1671, 0.0558], ["Si", 0.3328, 0.4999, 0.056], ["Si", 0.4994, 0.8326, 0.0556], ["Si", 0.5007, 0.3339, 0.0561], ["Si", 0.6671, 0.6675, 0.0557], ["Si", 0.8338, 1.0, 0.0555], ["Si", 0.6666, 0.1669, 0.0562], ["Si", 0.8338, 0.5007, 0.0562], ["Si", 0.0003, 0.8341, 0.0556], ["Si", 0.9997, 0.3337, 0.0559], ["C", 0.1667, 0.5, 0.0702], ["C", 0.3333, 0.8333, 0.0702], ["C", 0.1667, 1.0, 0.0702], ["C", 0.3333, 0.3333, 0.0702], ["C", 0.5, 0.6667, 0.0702], ["C", 0.5, 0.1667, 0.0702], ["C", 0.6667, 0.5, 0.0702], ["C", 0.8333, 0.8333, 0.0702], ["C", 0.6667, 1.0, 0.0702], ["C", 0.8333, 0.3333, 0.0702], ["C", 0.0, 0.6667, 0.0702], ["C", 0.0, 0.1667, 0.0702], ["Si", 0.1667, 0.5, 0.1124], ["Si", 0.3333, 0.8333, 0.1124], ["Si", 0.1667, 1.0, 0.1124], ["Si", 0.3333, 0.3333, 0.1124], ["Si", 0.5, 0.6667, 0.1124], ["Si", 0.5, 0.1667, 0.1124], ["Si", 0.6667, 0.5, 0.1124], ["Si", 0.8333, 0.8333, 0.1124], ["Si", 0.6667, 1.0, 0.1124], ["Si", 0.8333, 0.3333, 0.1124], ["Si", 0.0, 0.6667, 0.1124], ["Si", 0.0, 0.1667, 0.1124], ["C", 0.1667, 0.6667, 0.1265], ["C", 0.3333, 0.0, 0.1265], ["C", 0.1667, 0.1667, 0.1265], ["C", 0.3333, 0.5, 0.1265], ["C", 0.5, 0.8333, 0.1265], ["C", 0.5, 0.3333, 0.1265], ["C", 0.6667, 0.6667, 0.1265], ["C", 0.8333, 0.0, 0.1265], ["C", 0.6667, 0.1667, 0.1265], ["C", 0.8333, 0.5, 0.1265], ["C", 0.0, 0.8333, 0.1265], ["C", 0.0, 0.3333, 0.1265], ["Si", 0.1667, 0.6667, 0.1687], ["Si", 0.3333, 0.0, 0.1687], ["Si", 0.1667, 0.1667, 0.1687], ["Si", 0.3333, 0.5, 0.1687], ["Si", 0.5, 0.8333, 0.1687], ["Si", 0.5, 0.3333, 0.1687], ["Si", 0.6667, 0.6667, 0.1687], ["Si", 0.8333, 0.0, 0.1687], ["Si", 0.6667, 0.1667, 0.1687], ["Si", 0.8333, 0.5, 0.1687], ["Si", 0.0, 0.8333, 0.1687], ["Si", 0.0, 0.3333, 0.1687], ["C", 1.0, 0.5, 0.1826], ["C", 0.1667, 0.8333, 0.1826], ["C", 0.0, 0.0, 0.1826], ["C", 0.1667, 0.3333, 0.1826], ["C", 0.3333, 0.6667, 0.1826], ["C", 0.3333, 0.1667, 0.1826], ["C", 0.5, 0.5, 0.1826], ["C", 0.6667, 0.8333, 0.1826], ["C", 0.5, 1.0, 0.1826], ["C", 0.6667, 0.3333, 0.1826], ["C", 0.8333, 0.6667, 0.1826], ["C", 0.8333, 0.1667, 0.1826], ["Si", 1.0, 0.5, 0.2249], ["Si", 0.1667, 0.8333, 0.2249], ["Si", 0.0, 0.0, 0.2249], ["Si", 0.1667, 0.3333, 0.2249], ["Si", 0.3333, 0.6667, 0.2249], ["Si", 0.3333, 0.1667, 0.2249], ["Si", 0.5, 0.5, 0.2249], ["Si", 0.6667, 0.8333, 0.2249], ["Si", 0.5, 1.0, 0.2249], ["Si", 0.6667, 0.3333, 0.2249], ["Si", 0.8333, 0.6667, 0.2249], ["Si", 0.8333, 0.1667, 0.2249], ["C", 0.1667, 0.6667, 0.239], ["C", 0.3333, 0.0, 0.239], ["C", 0.1667, 0.1667, 0.239], ["C", 0.3333, 0.5, 0.239], ["C", 0.5, 0.8333, 0.239], ["C", 0.5, 0.3333, 0.239], ["C", 0.6667, 0.6667, 0.239], ["C", 0.8333, 0.0, 0.239], ["C", 0.6667, 0.1667, 0.239], ["C", 0.8333, 0.5, 0.239], ["C", 0.0, 0.8333, 0.239], ["C", 0.0, 0.3333, 0.239], ["H", 0.1667, 0.6667, 0.2629], ["H", 0.3333, 0.0, 0.2629], ["H", 0.1667, 0.1667, 0.2629], ["H", 0.3333, 0.5, 0.2629], ["H", 0.5, 0.8333, 0.2629], ["H", 0.5, 0.3333, 0.2629], ["H", 0.6667, 0.6667, 0.2629], ["H", 0.8333, 0.0, 0.2629], ["H", 0.6667, 0.1667, 0.2629], ["H", 0.8333, 0.5, 0.2629], ["H", 0.0, 0.8333, 0.2629], ["H", 0.0, 0.3333, 0.2629], ["O", 0.1324, 0.6129, 0.9097], ["O", 0.3547, 0.2307, 0.8608], ["O", 0.1461, 0.3331, 0.9629], ["O", 0.147, 0.0457, 0.737], ["Ti", 0.8237, 0.3085, 0.9374], ["O", 0.6868, 0.3422, 0.9636], ["In", 0.3071, 0.827, 0.8912], ["Ti", 0.9853, 0.343, 0.7453], ["O", 0.3323, 0.6651, 0.6514], ["O", 0.9799, 0.8734, 0.7007], ["O", 0.8169, 0.9458, 0.8188], ["In", 0.8459, 0.3384, 0.6755], ["O", 0.9331, 0.4181, 0.716], ["O", 0.8188, 0.1531, 0.6492], ["O", 0.0062, 0.5363, 0.8292], ["Ti", 0.9104, 0.8502, 0.8318], ["In", 0.0752, 0.4592, 0.8678], ["O", 0.6521, 0.6384, 0.7423], ["O", 0.3265, 0.3049, 0.7671], ["Ti", 0.3221, 0.6477, 0.7742], ["O", 0.3865, 0.0601, 0.9146], ["In", 0.2002, 0.3171, 0.8053], ["O", 0.8872, 0.266, 0.8559], ["O", 0.1295, 0.8679, 0.9037], ["O", 0.6849, 0.133, 0.8129], ["O", 0.6622, 0.146, 0.6956], ["In", 0.6407, 0.4921, 0.9406], ["O", 0.9924, 0.3376, 0.9169], ["O", 0.16, 0.3344, 0.649], ["O", 0.5308, 0.3066, 0.7196], ["In", 0.18, 0.0267, 0.8668], ["O", 0.3052, 0.6405, 0.9631], ["O", 0.4408, 0.1132, 0.7813], ["O", 0.4889, 0.5012, 0.9645], ["Ti", 0.797, 0.6217, 0.7633], ["O", 0.1761, 0.7145, 0.7076], ["O", 0.5805, 0.888, 0.7666], ["O", 0.423, 0.642, 0.7416], ["O", 0.7812, 0.6948, 0.8533], ["In", 0.4804, 0.1768, 0.6808], ["O", 0.1882, 0.827, 0.6491], ["O", 0.166, 0.8495, 0.9619], ["O", 0.3347, 0.1667, 0.9647], ["O", 0.9714, 0.9916, 0.8633], ["O", 0.673, 0.38, 0.8523], ["In", 0.3311, 0.4729, 0.6753], ["In", 0.4333, 0.4371, 0.7299], ["O", 0.5231, 0.3969, 0.9016], ["In", 0.0953, 0.7242, 0.8033], ["O", 0.2825, 0.6589, 0.8608], ["In", 0.6181, 0.2441, 0.7535], ["Ti", 0.6807, 0.5295, 0.8727], ["O", 0.8235, 0.1657, 0.9628], ["O", 0.3228, 0.9764, 0.7005], ["O", 0.5077, 0.846, 0.7004], ["Ti", 0.2596, 0.1002, 0.7728], ["Ti", 0.1237, 0.8419, 0.7267], ["O", 0.1853, 0.8737, 0.7659], ["In", 0.8011, 0.043, 0.8605], ["In", 0.525, 0.2016, 0.8815], ["O", 0.1826, 0.1501, 0.9104], ["Ti", 0.6525, 0.9867, 0.6777], ["O", 0.8042, 0.5557, 0.9067], ["In", 0.4707, 0.9829, 0.8154], ["In", 0.7999, 0.0631, 0.7847], ["O", 0.0892, 0.8524, 0.8375], ["Ti", 0.3447, 0.3801, 0.8801], ["Ti", 0.2355, 0.0369, 0.9348], ["O", 0.9894, 0.9925, 0.6473], ["O", 0.948, 0.6815, 0.7395], ["O", 0.3376, 0.1712, 0.6495], ["O", 0.5042, 0.5076, 0.6484], ["O", 0.8918, 0.7328, 0.7955], ["O", 0.6907, 0.216, 0.911], ["O", 0.8331, 0.6884, 0.6489], ["O", 0.9889, 0.4952, 0.9619], ["O", 0.4984, 0.5506, 0.8621], ["Ti", 0.6107, 0.8054, 0.7359], ["O", 0.0013, 0.266, 0.7878], ["O", 0.5216, 0.0002, 0.9633], ["Ti", 0.626, 0.9529, 0.9354], ["O", 0.6615, 0.8398, 0.9621], ["O", 0.4999, 0.9864, 0.6497], ["O", 0.8341, 0.6627, 0.963], ["O", 0.1646, 0.0984, 0.8051], ["Ti", 0.1831, 0.4987, 0.9367], ["Ti", 0.3044, 0.8172, 0.6799], ["O", 0.7431, 0.4371, 0.7788], ["O", 0.6841, 0.8479, 0.6484], ["O", 0.3957, 0.9998, 0.8579], ["O", 0.4913, 0.8456, 0.9104], ["O", 0.841, 0.9332, 0.7538], ["O", 0.0152, 0.0072, 0.9617], ["O", 0.3178, 0.7766, 0.8023], ["O", 0.9953, 0.4975, 0.6489], ["O", 0.2057, 0.3674, 0.8521], ["O", 0.7805, 0.9376, 0.6996], ["In", 0.999, 0.1421, 0.9297], ["O", 0.2832, 0.4622, 0.9097], ["Ti", 0.4335, 0.6665, 0.8414], ["Ti", 0.9686, 0.025, 0.7249], ["Ti", 0.8578, 0.847, 0.6696], ["O", 0.5605, 0.854, 0.8429], ["O", 0.1409, 0.5275, 0.764], ["O", 0.6637, 0.3256, 0.6503], ["O", 0.3657, 0.5541, 0.8044], ["In", 0.812, 0.3532, 0.8202], ["In", 0.0009, 0.6887, 0.9314], ["O", 0.0262, 0.2179, 0.7245], ["O", 0.793, 0.0211, 0.9088], ["O", 0.7873, 0.2069, 0.7539]]}, "definitions": "The barrier for holes is the channel's valence edge less the insulator's, and that for electrons is the insulator's conduction edge less the channel's. By our own rule, the glass's valence edge passes over one filled level for every 20 anions, which in oxides usually puts it 0.2 to 0.7 eV under the highest, and with nitrogen can put it further. Its conduction edge passes over up to as many empty levels that are spread over fewer than ten atoms.", "run_times": ["r²SCAN and HSE06 on the channel's crystal (8 atoms): 8 s on 16 vCPUs (Intel Xeon).", "melt, quench and vibrations of the glass with PET-MAD, 6 runs (110 atoms): 2,303 to 4,123 s each on 4 vCPUs (AMD EPYC).", "r²SCAN relaxation of the glass in the DFT code, 6 runs (110 atoms): 194 to 642 s each on 16 vCPUs (AMD EPYC).", "levels of the glass in the DFT code, once with HSE06 and twice with dielectric-dependent PBE0, 6 runs (110 atoms): 297 to 494 s each on 16 vCPUs (AMD EPYC).", "melt and quench of the insulator on the channel with PET-MAD, 10 runs (279 atoms): 996 to 2,407 s each on 16 vCPUs (AMD EPYC, Intel Xeon).", "r²SCAN relaxation of the stack in the DFT code, 10 runs (375 atoms): 235 to 937 s each on 16 vCPUs (Intel Xeon)."]}